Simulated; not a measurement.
{"formula": "PaPuGe2O8", "space_group": "I-4m2", "property": "relaxed structure and formation energy", "method": {"name": "r²SCAN", "program": "dft", "known_error": "On compounds of Pa to Cm in our tests, with or without rVV10, it missed over 50 measured formation enthalpies by 0.07 to 0.08 eV per atom and 147 volumes by 2.2% on average."}, "notes": ["A learned potential took the relaxation's first steps, and DFT finished it. No distortion of lower symmetry was looked for, except any that an order of spins or orbitals brings, so the crystal may be unstable against one.", "The values with spin–orbit coupling rest on a further run, with no atom moved and the spins started along c. All the others leave it out. With Pa to Cm we haven't tested the coupling's effect on the formation energy against measurement, and it can differ much between functionals and between programs.", "The hull is built from a list of measured and predicted phases of these elements, in the same method. Most of those were relaxed by a learned potential and then loosely by DFT, which in a few left the potential's cell as it was.", "In our tests the cohesive energies of Th to Cm missed by up to 1 eV per atom.", "The density takes Pu's mass number as 244.", "A label such as Ge1 counts that element's sites, in the structure's order.", "Our list of phases has no other structure of this formula, so none was compared.", "Few compounds of Pa have been made, so a missing competing phase is likelier than usual.", "A partly filled 5f shell has several states in r²SCAN, and a calculation can end in one that is up to 0.1 eV per atom above the lowest, with another gap and another ranking of the magnetic orders.", "The moments on plutonium are the spins alone, without the orbital moment, which opposes the spin and is usually as large or larger. The real moments on plutonium, and their order, may be quite different, or they may vanish. With five 5f electrons plutonium's real moment is about 1 μB at most, and with six it is zero, so a larger spin here doesn't mean a larger real moment.", "Protactinium and plutonium have no stable isotopes, so this crystal is radioactive.", "Its two gaps alone don't show whether spin–orbit coupling has inverted the bands.", "With spin–orbit coupling a gap in r²SCAN is usually too narrow, unless the bands are inverted, so it needn't be nearer the real one than the gap without.", "r²SCAN can choose the wrong magnetic order, or give one to a crystal that really has none."], "structure": {"cell": {"a": 7.126, "c": 6.468}, "sites": [["Pa", "2a", 0, 0, 0], ["Pu", "2c", 0, 0.5, 0.25], ["Ge", "2b", 0, 0, 0.5], ["Ge", "2d", 0, 0.5, 0.75], ["O", "8i", 0.1772, 0, 0.6881], ["O", "8i", 0.3105, 0, 0.0762]], "relaxed_in": "r²SCAN", "before_relaxation": {"source": "a calculated one from the Alexandria database", "space_group": "I-4m2", "cell": {"a": 7.152, "c": 6.537}, "sites": [["Pa", "2a", 0, 0, 0], ["Pu", "2c", 0, 0.5, 0.25], ["Ge", "2b", 0, 0, 0.5], ["Ge", "2d", 0, 0.5, 0.75], ["O", "8i", 0.1787, 0, 0.6889], ["O", "8i", 0.3111, 0, 0.0737]]}}, "values": {"formation_energy_eV_per_atom": -2.786, "energy_above_hull_meV_per_atom": 54, "cohesive_energy_eV_per_atom": 6.13, "band_gap_eV": 0.36, "gap_is_direct": false, "least_direct_gap_eV": 0.42, "density_g_per_cm3": 7.57, "volume_Å3_per_atom": 13.69, "magnetic_order": "ferromagnetic", "kind_of_order_is_decided_in_this_method": true, "net_moment_μB_per_formula_unit": 5.0, "formation_energy_with_spin_orbit_eV_per_atom": -2.79, "band_gap_with_spin_orbit_eV": 0.19, "dimensions_of_bonding": 3, "is_polar": false, "nearest_neighbours_Å": {"Ge–O": 1.75, "Pa–O": 2.27, "Pu–O": 2.33}, "neighbours": {"Pa": "8 O (4 at 2.27 and 4 at 2.38 Å) [distorted PaO₈ triangular dodecahedron]", "Pu": "8 O (4 at 2.33 and 4 at 2.50 Å)", "Ge1": "4 O at 1.75 Å [GeO₄ tetrahedron, angles 92 to 119°]", "Ge2": "4 O at 1.76 Å [GeO₄ tetrahedron, angles 100 to 114°]", "O1": "1 Ge at 1.75 Å, 1 Pu at 2.33 Å and 1 Pa at 2.38 Å", "O2": "1 Ge at 1.76 Å, 1 Pa at 2.27 Å and 1 Pu at 2.50 Å"}, "shortest_distances_of_other_pairs_Å": {"Pa–Ge": 3.23, "Pu–Ge": 3.23, "Pa–Pu": 3.91, "Ge–Ge": 3.91}, "lowest_mixture_of_other_formulas": [{"formula": "GeO2", "space_group": "P4_2/mnm", "share_of_atoms": 0.5, "formation_energy_eV_per_atom": -1.818, "structure_is_from": "the Materials Project"}, {"formula": "PaPuO4", "space_group": "P4/mmm", "share_of_atoms": 0.5, "formation_energy_eV_per_atom": -3.861, "structure_is_from": "the Materials Project"}], "energy_above_that_mixture_meV_per_atom": 54}, "notes_on_the_results": {"notes": ["Through its 8 O, Pa shares edges with 4 Pu and 2 Ge, and corners with 4 Ge. Through its 8 O, Pu shares edges with 4 Pa and 2 Ge, and corners with 4 Ge. Through its 4 O, Ge1 shares edges with 2 Pa, and corners with 4 Pu. Through its 4 O, Ge2 shares edges with 2 Pu, and corners with 4 Pa.", "The formation energy is relative to tetragonal Pa, distorted δ-Pu (not its usual form, antiferromagnetic in r²SCAN, unlike the real metal), diamond Ge and O₂ molecules.", "The band gap is indirect, from the zone-boundary point k = (1, 0, 0) to the zone-boundary point k = (0.5, 0.5, 0.5). Both edges of the gap belong to the majority spin. The least direct gap within one spin lies at the zone-boundary point k = (0.5, 0.5, 0.5). r²SCAN puts the filled 5f levels of plutonium too high and the empty ones too low, so the real gap may be much wider than r²SCAN's, as it was by 1.5 to 2 eV in our tests of three dioxides. Here k is in the reciprocal axes of the conventional cell."]}, "run_times": {"relaxation_and_ground_state": ["The learned potential PET-OMat, first guess at the structure, which DFT may not use (12 atoms): 9 s on 4 vCPUs (AMD EPYC).", "r²SCAN single point, 7 runs (spin-polarised): from 25 s (12 atoms, 4×4×4 k-mesh) to 1.7 min (24 atoms, 54 k-points, light settings) on 4 vCPUs (Intel Xeon), summing to 7.6 min.", "r²SCAN single point, 6 runs (spin-polarised): from 33 s (24 atoms, 64 k-points, light settings) to 5.3 min (48 atoms, 48 k-points, light settings) on 16 vCPUs (Intel Xeon), summing to 12 min.", "r²SCAN relaxation (12 atoms, 5×5×5 k-mesh, spin-polarised, 7 steps): 65 s on 16 vCPUs (Intel Xeon).", "r²SCAN single point with band energies, 2 runs (12 atoms, 256 k-points, spin-polarised): 34 s (bands at 95 k-points) and 43 s (bands at 27 k-points) on 16 vCPUs (Intel Xeon).", "r²SCAN single point with band energies (12 atoms, 72 k-points, bands at 15 k-points, spin-polarised): 80 s on 4 vCPUs (Intel Xeon).", "r²SCAN+SOC single point with band energies, 2 runs (12 atoms, 72 k-points): 83 s (bands at 15 k-points) and 3.2 min (with a search for the band edges over many further k-points) on 16 vCPUs (Intel Xeon).", "Together these used 5.7 vCPU-hours."]}}